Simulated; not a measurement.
{"formula": "La3Pd2Ga3", "space_group": "P-62m", "property": "optical response and colour of a metal", "method": {"name": "r²SCAN", "program": "dft", "known_error": "In our tests on 21 metals, its reflectance near 633 nm missed the measured one by 4 percentage points in the median, but by 19 to 28 in copper, TiN and AuAl₂, and in an earlier test by 38 in VN."}, "notes": ["The spectrum is that of independent particles, without local fields or spin–orbit coupling. The free electrons' damping isn't calculated, but taken as 0.1 eV. The transitions between bands are smeared by 0.1 eV, and their lifetimes, which would smooth peaks and dips, are left out.", "A reflectance is a flat surface's at normal incidence, and the colour is that of its mirror reflection in daylight. They and ε are means over polarisations. The film is free-standing and has that mean ε, and the sunlight is AM1.5G. The sphere is far smaller than the wavelength, and a value for a range is a mean over photon energy.", "r²SCAN misplaces the f levels of La, so the transitions from or to them are unreliable.", "The lowest plasmon is taken as the first energy at which ε₁ rises through zero with an ε₂ under 2, or under 5 if that zero is sharp. The strongest peak of energy loss can lie far higher. Over 8 eV ε₁ often grazes zero, so the plasmon can be many eV wide, and another zero could have counted. Its energy hasn't been tested against measurement."], "values": {"unscreened_plasma_energy_of_free_electrons_eV": 3.69, "least_unscreened_plasma_energy_over_polarisations_eV": 2.9, "polarisation_of_plasmon_and_onset": "along c", "lowest_plasmon_eV": 12.68, "interband_onset_eV": null, "reflectance_percent": {"450 nm": 53, "550 nm": 57, "633 nm": 63, "650 nm": 64}, "permittivity_at_633_nm": {"ε1": -9.0, "ε2": 17}, "interband_ε2": {"0.5 eV": 44, "0.75 eV": 53, "1 eV": 47, "1.25 eV": 39, "1.5 eV": 30, "2 eV": 16, "3 eV": 8.8, "5 eV": 6.9}, "plasmonic_quality_−ε1/ε2_at_633_nm": 0.52, "colour_CIELAB": {"L*": 80, "a*": 3, "b*": 5, "C*": 6}, "sunlight_absorbed_by_an_opaque_piece_percent": 38, "daylight_through_a_10_nm_film_percent": 29, "width_of_hyperbolic_range_eV": 0.0, "absorption_of_a_small_sphere_in_water_um2_per_um3": {"400 to 700 nm": 21, "700 to 1350 nm": 4.3}, "mean_interband_ε2_from_800_to_2500_nm": 43}, "structure": {"cell": {"a": 7.368, "c": 4.068}, "sites": [["La", "3f", 0.397, 0, 0], ["Pd", "2d", "1/3", "2/3", 0.5], ["Ga", "3g", 0.7736, 0, 0.5]], "relaxed_in": "r²SCAN", "starting_structure": "a guess, made by putting other elements into a known structure and scaling its cell"}, "ground_state": {"method": "r²SCAN", "program": "dft", "energy_above_hull_meV_per_atom": 130, "magnetic_order": "none"}, "notes_on_the_results": {"notes": ["The free electrons' plasma energy is 3.69 eV (2.9 across c and 4.9 along c). The plasmon is given for light polarised along c, where the crystal conducts best. That polarisation's ε₁ first rises through zero at 2.50 eV, but with an ε₂ of 11 that is too damped to count as a plasmon. The lowest zero that is sharp, or has little loss, is the plasmon at 12.68 eV.", "Up to 8 eV, the mean ε₂ of the transitions between bands has a local peak of 11 at 4.2 eV. For light polarised along c, the ε₂ of the transitions between bands is already over 1 at 0.3 eV, the lowest energy that is looked at, so no onset is given. A clear window, in which it stays under 1 just above the plasmon, is looked for only where the plasmon lies under 5 eV.", "At 633 nm, depending on the polarisation, it reflects 65% across c and 59% along c, a contrast of 6 points.", "The absorption of a small sphere of it in water has no strong, clear peak between 0.5 and 5 eV, but rises to 76 μm² per μm³ by 5 eV. The sphere's plasmon needs ε₁ near −3.5 and a small ε₂.", "From 3.01 eV to 3.77 eV, ε₁ is negative for one polarisation and positive for another, and that is the widest of several such stretches. But to count as hyperbolic it has to be larger in size than ε₂ in both, and no such range is 0.05 eV wide. Within that stretch it comes nearest at 3.18 eV, where ε is −2.0 + 9.0i across c and 1.9 + 8.3i along c."]}, "run_times": {"this_property": ["r²SCAN single point with independent-particle optics (8 atoms, 396 k-points, 156 bands, k·p interpolation between the k-points): 2.0 min on 4 vCPUs (Intel Xeon)."]}}